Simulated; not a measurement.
{"formula": "Fe3Ir", "space_group": "Fm-3m", "property": "surface energy and work function", "of": {"face": "(1 1 1)", "terminations": ["Fe, with Ir at 0.85 Å beneath it as cut", "Fe, with Fe at 0.85 Å and Ir at 1.70 Å beneath it as cut"]}, "method": {"name": "r²SCAN on a slab", "program": "dft", "known_error": "In our r²SCAN tests on four faces of Fe and Ni, work functions were 0.25 to 1.0 eV too low, and Fe's mean surface energy matched measurement; other magnets' are untested."}, "notes": ["The slab was started in the crystal's magnetic order, and no other was tried at the face.", "The surface stress is rough: in our test on one face of a metal, it went from 0.8 to 1.9 N/m with the mesh and the thickness.", "The moments are sizes, for each element's outermost atoms, however deep those lie. Each is within a sphere whose radius is about 0.4 of its atom's shortest bond, so a change in that bond at the face changes the value by that alone.", "The cut breaks 46.7 Fe–Fe (2.55 to 2.94 Å) and 33.4 Fe–Ir (2.55 to 2.94 Å) bonds per nm², for the two new faces together.", "The slab's two sides differ, so its energy and stress are their means, and any pair of numbers is in the order of the terminations.", "The slab is bare and stoichiometric. A learned potential (PET-OMat) chose its cut and starting positions, from which r²SCAN relaxed it, with its middle held. A reconstruction may have been missed, and no other thickness was tried.", "The values leave out spin–orbit coupling.", "The remaining notes are on the crystal's structure and ground state.", "r²SCAN puts the magnetic metals Cr, Fe and Co too low in energy beside many of their compounds, so one that has been made can seem unstable, most of all where that element is among its competing phases.", "The magnetic orders were compared without spin–orbit coupling, which is strong on Ir, and can change which is lowest.", "r²SCAN can give a metal moments that are too large, or that the real one lacks, and can choose the wrong order."], "caution": "Some of these results are doubtful; see the notes after them.", "structure": {"cell": {"a": 5.882}, "sites": [["Fe", "4a", 0, 0, 0], ["Fe", "8c", 0.25, 0.25, 0.25], ["Ir", "4b", 0.5, 0.5, 0.5]], "relaxed_in": "r²SCAN", "starting_structure": "a calculated one from the Alexandria database", "slab": {"atoms": 12, "thickness_A": 10.2, "surface_cell": {"a": 4.16, "b": 4.16, "gamma": 120.0}}}, "values": {"mean_surface_energy_J_per_m2": 2.59, "work_function_eV": [4.29, 3.75], "mean_tensile_surface_stress_averaged_over_directions_N_per_m": -0.1, "outer_atoms_move_out_from_slab_middle_A": [{"Fe": -0.14}, {"Fe": -0.25}], "moment_within_spheres_of_topmost_atoms_μB": [{"Fe": 3.25, "Ir": 0.8}, {"Fe": 3.06, "Ir": 0.87}], "their_moment_within_spheres_in_the_crystal_μB": [{"Fe": 3.08, "Ir": 0.9}, {"Fe": 2.89, "Ir": 0.9}]}, "ground_state": {"method": "r²SCAN", "program": "dft", "energy_above_hull_meV_per_atom": 7, "magnetic_order": "ferromagnetic"}, "notes_on_the_results": {"notes": ["Those differ slightly, which adds to the error of any difference between the runs, and can by itself fail a check.", "Another cut of this face gives 2.55 J/m².", "The remaining notes are on the crystal's structure and ground state.", "The crystal lies 7 meV per atom above another structure of this formula, one built by analogy with a form of Fe₃Co, in space group P4/mmm."]}, "run_times": {"this_property": ["The learned potential PET-OMat, first guess at the structure, which DFT may not use (4 atoms): 8 s on 4 vCPUs (AMD EPYC).", "The learned potential PET-OMat, screening and relaxations of candidate slabs, 3 runs (at most 96 atoms): from 28 s (1 face) to 41 s (7 faces) on 16 vCPUs, summing to 1.8 min.", "r²SCAN relaxation in a fixed cell, 4 runs (spin-polarised, cell with vacuum): from 17 s (12 atoms, 81 k-points, 4 steps) to 2.3 min (32 atoms, 45 k-points, 6 steps) on 16 vCPUs (AMD EPYC), summing to 3.9 min.", "r²SCAN single point, 6 runs (spin-polarised): from 18 s (12 atoms, 169 k-points, cell with vacuum) to 1.8 min (32 atoms, 91 k-points, cell with vacuum) on 16 vCPUs (AMD EPYC), summing to 5.8 min.", "r²SCAN single point, 3 runs (4 atoms, spin-polarised): from 58 s (3,887 k-points) to 2.0 min (4,160 k-points) on 4 vCPUs (AMD EPYC), summing to 4.0 min.", "r²SCAN relaxation in a fixed cell (16 atoms, 81 k-points, spin-polarised, cell with vacuum, 6 steps): 8.0 min on 16 vCPUs (AMD EPYC).", "r²SCAN single point (16 atoms, 169 k-points, spin-polarised, cell with vacuum): 2.1 min on 16 vCPUs (AMD EPYC).", "Together these used 6.0 vCPU-hours.", "These runs were for 5 cuts of its faces together."]}}